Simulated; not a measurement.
{"formula": "NaCaVO4", "space_group": "Cmcm", "property": "lattice thermal conductivity", "of": {"temperature_K": 600}, "method": {"name": "the phonons' Boltzmann equation with three-phonon, four-phonon and isotope scattering, and wave-like tunnelling between branches, on forces from r²SCAN", "program": "The DFT code, phono3py 4.13 and FourPhonon 1.3, with our own scripts for the force constants", "known_error": "In our tests near 300 K, some in PBEsol, crystals that were too anharmonic for this method or had imaginary modes came out at 0.3 to 4 times the measured value."}, "notes": ["The crystal is taken as perfectly ordered, and any mixing of its elements on one kind of site, as in a solid solution, would usually lower the conductivity, and greatly if their masses differ widely.", "An element's sites are numbered in the order in which the structure lists them.", "Wavevectors q are in the reciprocal axes of the conventional cell. After ≡ comes the shortest equivalent one.", "The remaining notes are on the crystal's structure and ground state.", "In a chromate or an alkali metal's vanadate, the gap in r²SCAN can be too wide, as four were by 15 to 23% in our tests."], "caution": "Some of these results are doubtful; see the notes after them.", "values": {"conductivity_W_per_m_K": null}, "structure": {"cell": {"a": 5.876, "b": 9.262, "c": 7.119}, "sites": [["Na", "4c", 0, 0.3204, 0.25], ["Ca", "4a", 0, 0, 0], ["V", "4c", 0, 0.6472, 0.25], ["O", "8f", 0, 0.2469, 0.5576], ["O", "8g", 0.2396, 0.5367, 0.25]], "relaxed_in": "r²SCAN", "starting_structure": "a calculated one from the Materials Project"}, "ground_state": {"method": "r²SCAN", "program": "dft", "energy_above_hull_meV_per_atom": 13, "magnetic_order": "none"}, "notes_on_the_results": {"notes": ["The conductivity isn't settled, since at 600 K the calculated widths of its phonons are on average 11.9% of their frequencies, and we trust this perturbation theory only up to 8%. Without four-phonon scattering, whose calculated rates are unsure once they are so high, the mean width would be 7.3%. The fitted force constants give no imaginary phonon.", "The solution itself came to 1.64 W/(m K), as a mean over directions. That and the figures below may be far off, and count as no values. In our tests, crystals that were too anharmonic mostly came out at 0.4 to 0.9 times their measured conductivities, but CuI at 4 times. The force constants were fitted to the forces in 100 randomly displaced supercells, with Born charges found by perturbation theory with r²SCAN.", "By direction, the solution came to 1.49 W/(m K) along a, 1.54 along b and 1.89 along c.", "The heat capacity is 2.75 MJ/(m³ K). In displacements as large as classical thermal motion's, the cubic forces are 23% of the harmonic ones. The strongest bonds set that figure, which says little of a loosely held atom. Over all the modes, most of which carry little heat, the phonons' widths are on average 11.9% of their frequencies, and would be 7.3% without four-phonon scattering. Four-phonon collisions make 35% of the scattering of those that carry the heat.", "Half of the heat is carried by phonons below 88 cm⁻¹, and nine tenths below 434, in a spectrum that reaches 957 and whose widest gap runs from 455 to 751. Half is carried by free paths of over 1.7 nm, in modes that hold 2.4% of the heat capacity. Half is carried by phonons that are faster than 3.0 km/s, and half by those that live longer than 0.57 ps. These medians follow whichever modes still carry the heat, so more scattering can raise them.", "By frequency, in steps of 100 cm⁻¹ from zero, the shares of the heat are 56, 22, 8, 2, 1, 0, 0, 2 and 5%, with 3% above 900. By branch, counted from the lowest at each wavevector, the first 6 carry 14, 25, 11, 5, 4 and 4%, and the other 36 together 36%.", "These are the 8 modes with the largest shares of the heat on this mesh of 630 wavevectors, each with its number of equivalent wavevectors, its frequency, speed and lifetime, and their joint share: branch 2 at q = (0, 1/5, 1/7), ×4, 36 cm⁻¹, 3.7 km/s, 8.5 ps, 2.9%; branch 3 at q = (0, 1/5, 0), ×2, 50 cm⁻¹, 6.7 km/s, 4.1 ps, 2.8%; branch 2 at q = (0, 1/5, 0), ×2, 25 cm⁻¹, 3.4 km/s, 15 ps, 2.5%; branch 2 at q = (1/9, 0, 0), ×2, 24 cm⁻¹, 3.7 km/s, 15 ps, 2.5%; branch 2 at q = (1/9, 1/5, 1/7), ×8, 47 cm⁻¹, 3.8 km/s, 3.9 ps, 2.3%; branch 2 at q = (0, 0, 1/7), ×2, 24 cm⁻¹, 3.5 km/s, 12 ps, 2.1%; branch 1 at q = (0, 0, 1/7), ×2, 24 cm⁻¹, 3.6 km/s, 10 ps, 1.8%; branch 2 at q = (1/9, 0, 1/7), ×4, 34 cm⁻¹, 3.6 km/s, 5.2 ps, 1.6%. The modes nearest Γ also stand for the longer waves that the mesh misses, so their shares, and those of the lowest frequencies, depend on the mesh. The four-phonon rates are sampled at random, so the lifetime and share of a mode that is scattered mostly that way can be far off.", "It would be 53% higher without four-phonon scattering, the same with one isotope of each element, and the same by relaxation times, which treat every collision as resisting the flow. Tunnelling between modes gives 44% of it, or 0.72 W/(m K), which is left out of the shares of the heat above. Our own correction for the longest sound waves, which phono3py's mesh samples poorly, gives 6% of the conductivity. In grains of 100 nm, whose walls scatter every phonon, it is 1.56 W/(m K), or 95% as much. That includes 0.72 W/(m K) of tunnelling, which was calculated again with the walls' scattering added to the modes' widths. Of the heat in those grains, tunnelling aside, half is carried below 95 cm⁻¹ and nine tenths below 768, and the lowest three branches carry 46%. With tunnelling, the conductivity within such a grain is 1.42 W/(m K) along a, 1.45 along b and 1.82 along c. Tunnelling isn't calculated again for the mean values without four-phonon scattering and with one isotope of each element, but is held at 0.72 W/(m K).", "By the fitted force constants, the lowest optical mode at Γ is 59 cm⁻¹, moving the atoms mostly along a, with 52% of its kinetic energy on O (39% on O1 and 13% on O2) and 43% on Na; and the lowest mode of the waves that double the cell, at the zone-boundary point q = (1, 0, 0) ≡ (0, 1, 0), is 35 cm⁻¹, moving the atoms mostly along a, with 42% of its kinetic energy on Na, 27% on O (26% on O2) and 25% on Ca. Under 40 cm⁻¹ the fit can be off by tens of cm⁻¹, and can hide a weak instability. A mode can be low because its atoms are heavy, so these shares needn't show which atom is held most loosely.", "At 600 K its phonons are strongly damped. Heat then also shifts their frequencies, which is left out, and can change the value by a third or more.", "A separate calculation of its harmonic spectrum, by frozen waves, found no imaginary mode at its own wavevectors.", "The remaining notes are on the crystal's structure and ground state.", "The crystal lies 13 meV per atom above another structure of this formula, one built by analogy with a form of NaCaAsO₄, in space group Pnma."]}, "run_times": {"this_property": ["Drawing of randomly displaced supercells: 2 s on 4 vCPUs (AMD EPYC).", "r²SCAN single point, 70 runs: from 7 s (70 atoms, 4 k-points) to 19 s (70 atoms, 6 k-points) on 16 vCPUs, summing to 13 min.", "r²SCAN single point, 34 runs: from 15 s (56 atoms, 4 k-points) to 26 s (70 atoms, 3 k-points) on 4 vCPUs (AMD EPYC), summing to 11 min.", "r²SCAN DFPT permittivity and Born charges with their ground state (14 atoms, 48 k-points, further k-points of its own for the field's response): 8 s on 16 vCPUs (AMD EPYC).", "phono3py and FourPhonon, phonon Boltzmann transport with three-phonon scattering and randomly sampled four-phonon processes, after a fit of force constants to given forces (14 atoms, 630 three-phonon q-points): 5.4 min on 16 vCPUs (AMD EPYC).", "Together these used 5.8 vCPU-hours."]}}